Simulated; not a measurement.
{"formula": "CsGdHgSe3", "space_group": "Cmcm", "property": "the gap and the moments in a hybrid functional", "method": {"name": "a hybrid functional, starting from the crystal as relaxed in r²SCAN+rVV10", "program": "dft", "settings": {"hybrid": "PBE0"}, "run_in": "PBE0", "as_run": ["The DFT code calculated the crystal as relaxed in r²SCAN+rVV10, with no atom moved and in its magnetic order, in PBE0, which has 25% exact exchange at every range, with the rest of exchange and correlation from PBE."], "in_general": "Bands and any moments are made self-consistent in the hybrid from the ground state's magnetic order, with atoms held and without spin–orbit coupling. The less a crystal screens, the more exact exchange it needs. In our tests against 125 nonmagnetic solids' measured gaps, HSE06 was mostly nearer where PBE0 gave under 5 eV, which averaged 0.5 too wide. PBE0 was nearer above. Beyond 6.5 eV both fell short. The DFT code gives the levels and the moments, and our own scripts find the band edges among them."}, "notes": ["The DFT code calculated the crystal as relaxed in r²SCAN+rVV10, with no atom moved and in its magnetic order, in PBE0, which has 25% exact exchange at every range, with the rest of exchange and correlation from PBE."], "values": {"band_gap_by_PBE0_in_eV": 3.0}, "structure": {"cell": {"a": 4.27, "b": 15.812, "c": 11.096}, "sites": [["Cs", "4c", 0, 0.2564, 0.25], ["Gd", "4a", 0, 0, 0], ["Hg", "4c", 0, 0.5479, 0.25], ["Se", "4c", 0, 0.9395, 0.25], ["Se", "8f", 0, 0.3768, 0.5421]], "relaxed_in": "r²SCAN+rVV10", "starting_structure": "a measured one from the Crystallography Open Database"}, "notes_on_the_results": {"notes": ["Band gap (PBE0): 3.00 eV, direct. That is in the zone of the magnetic cell, which is twice as large as the crystal's primitive cell and folds its bands. r²SCAN+rVV10's own gap is 1.85 eV, and direct.", "Moments in PBE0: Gd 7.01 (6.99 before) μB, with a net moment of 0.00 μB per formula unit."]}, "run_times": {"this_calculation": ["PBE0 single point with band energies (24 atoms, 12 k-points, bands at 6 k-points, spin-polarised): 1.8 min on 32 vCPUs (Intel Xeon)."]}}